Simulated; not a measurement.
{"formula": "BaCoIrO6", "space_group": "P312", "property": "band gap", "method": {"name": "HSE06, without phonons or spin–orbit coupling", "program": "dft", "known_error": "We have no test on such magnets, and in our tests on 44 magnetic insulators of 3d metals HSE06 missed the measured gap by 0.7 eV on average."}, "notes": ["Whether the gap is direct is judged in the zone of the magnetic cell, which is twice as large as the crystal's primitive cell and folds its bands.", "If this gap lies between the filled and the empty d levels of Co, HSE06 may overstate it, since in pyrite it sets such levels over 1 eV farther apart than GW does (Zhang and Jiang, 2021, Front. Chem. 9, 747972).", "HSE06 with spin–orbit coupling isn't set up here for magnets.", "Spin–orbit coupling, which is left out, may change this gap.", "The remaining notes are on the crystal's structure and ground state.", "r²SCAN+U can choose the wrong magnetic order, or give one to a crystal that really has none."], "caution": "The crystal's structure or ground state is in some doubt; see the notes after the results.", "values": {"band_gap_eV": 1.16, "gap_type": "indirect", "least_direct_gap_eV": 1.28, "band_gap_with_spin_orbit_eV": null, "sizes_of_the_largest_moments_within_atomic_spheres_μB": {"O": 0.12}}, "structure": {"cell": {"a": 5.079, "c": 5.667}, "sites": [["Ba", "1a", 0, 0, 0], ["Co", "1d", "1/3", "2/3", 0.5], ["Ir", "1f", "2/3", "1/3", 0.5], ["O", "6l", 0.0044, 0.397, 0.6874]], "relaxed_in": "r²SCAN+U (U = 2.3 eV on Co)", "starting_structure": "a calculated one from the Alexandria database"}, "ground_state": {"method": "r²SCAN+U", "program": "dft", "energy_above_hull_meV_per_atom": 40, "band_gap_eV": 0.26, "magnetic_order": "antiferromagnetic"}, "notes_on_the_results": {"notes": ["The remaining notes are on the crystal's structure and ground state.", "In its magnetic order, a distortion strains the crystal by up to 0.6% and shifts atoms by up to 0.01 Å, which is averaged out in the structure that is given."]}, "run_times": {"this_property": ["HSE06 single point with band energies, 3 runs (18 atoms, 36 k-points, spin-polarised): from 83 s (bands at 8 k-points) to 2.9 min (bands at 15 k-points) on 16 vCPUs (AMD EPYC), summing to 6.3 min."]}}